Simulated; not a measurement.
{"formula": "La6P2Te3S", "space_group": "C2/m", "property": "orbital make-up of the electronic states", "method": {"name": "r²SCAN+rVV10, with Löwdin's projections of the states", "program": "our DFT code", "known_error": "In our tests on 61 crystals, our DFT code and VASP agreed within 0.05 eV on a centre and 1 point on a share nine times in ten, but another choice of orbitals often changes a share by 10 to 60% of itself, and typically moves a centre by 0.1 eV, or by 0.3 for an early metal's d and 0.7 for a metal's p."}, "notes": ["Our DFT code projects the states on free atoms' orbitals, made orthogonal by Löwdin's method, and our own script averages over energy, so counts and shares are approximate.", "A shell's centre is the mean energy of the middle 80% of its filled states, over all its element's atoms, and its marks are the means around their 10% and 90% points. Its count includes its share of the bonds, so a formally empty shell has one too.", "Energies are from the Fermi level, and states are counted down to −12 eV, or −17 for La 5d, P 3p, Te 5s, Te 5p and S 3p. A shell may have gaps between its marks, so its centre is a mean and needn't be a level. Weight in a distant band can pull a mark far out, and the centre too.", "Densities of states are of both spins, and are converged to about 5%, except beside narrow peaks and in dips. Those at the Fermi level are averaged over about 0.1 eV, so beside a steep edge they take in its tail.", "The rest of the states lies in shells that aren't named, such as most elements' outer s, or in no orbital, as between the atoms. Most metals' empty p shells aren't projected on, so their neighbours' counts and shares take in part of that weight.", "The d shell of La is wide enough to take in part of the neighbours' states, so its weight in the filled states and at the Fermi level can be too high.", "The f shell of La is empty in the free atom, so its count is mixed in from other states, and its weight in the filled states and at the Fermi level depends much on the projection.", "These states are calculated without spin–orbit coupling, which would split Te 5p."], "structure": {"cell": {"a": 19.37, "b": 4.34, "c": 8.921, "beta": 105.58}, "sites": [["La", "4i", 0.1597, 0, 0.6036], ["La", "4i", 0.1744, 0, 0.0643], ["La", "4i", 0.4916, 0, 0.268], ["P", "4i", 0.3337, 0, 0.1677], ["Te", "2a", 0, 0, 0], ["Te", "4i", 0.3336, 0, 0.6662], ["S", "2c", 0, 0, 0.5]], "relaxed_in": "r²SCAN+rVV10", "starting_structure": "a calculated one from the Alexandria database"}, "values": {"filled_shells": {"La 5d": {"electrons_per_atom": 2.1, "centre_eV": null, "lower_mark_eV": null, "upper_mark_eV": -0.3}, "La 4f": {"electrons_per_atom": 0.2, "centre_eV": -2.3, "lower_mark_eV": -5.1, "upper_mark_eV": -0.2}, "P 3p": {"electrons_per_atom": 3.7, "centre_eV": -2.69, "lower_mark_eV": -3.6, "upper_mark_eV": -2.3}, "Te 5s": {"electrons_per_atom": 1.6, "centre_eV": -11.85, "lower_mark_eV": -12.0, "upper_mark_eV": -11.6}, "Te 5p": {"electrons_per_atom": 4.4, "centre_eV": -3.54, "lower_mark_eV": -4.5, "upper_mark_eV": -2.5}, "S 3p": {"electrons_per_atom": 4.5, "centre_eV": -4.62, "lower_mark_eV": -5.1, "upper_mark_eV": -3.7}}, "states_at_the_fermi_level_per_eV_per_atom": 0.41, "mean_states_per_eV_per_atom_in_ranges_from_the_fermi_level": {"−1.5 to 0 eV": 0.22, "−0.3 to 0 eV": 0.42, "0 to 0.3 eV": 0.42, "0 to 1.5 eV": 0.85}, "shares_at_the_fermi_level_percent": {"La 5d": 75, "La 4f": 12, "Te 5p": 4, "P 3p": 2, "S 3p": 1, "the rest": 5}, "states_at_the_fermi_level_per_eV_per_atom_of_its_element": {"La 5d": 0.61, "La 4f": 0.1, "P 3p": 0.056, "Te 5s": 0.002, "Te 5p": 0.068, "S 3p": 0.035}}, "ground_state": {"method": "r²SCAN+rVV10", "program": "our DFT code", "energy_above_hull_meV_per_atom": 1, "magnetic_order": "none"}, "notes_on_the_results": {"notes": ["Part of La 5d lies far down, among the s bands, which pull its lower mark down to −8.4 eV, and can pull its centre too, which comes out at −3.00 eV, so neither is given as a value.", "Within 1.5 eV of the Fermi level the density of states, per eV and atom and averaged over about 0.1 eV, is highest (2.54) at the upper end of that range. Unaveraged, it is under 0.002, as in a gap or a very light band, from about −1.82 to −1.32 eV."]}, "run_times": {"this_property": ["Our DFT code, r²SCAN+rVV10 single point with density of states (12 atoms, 324 k-points, 2,048-point k-mesh for the density of states): 2.1 min on 16 vCPUs (AMD EPYC)."]}}